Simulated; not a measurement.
{"material": "amorphous SiO₂/largely crystalline HfO₂ with an oxide layer of Sm, at 3.6×10¹⁴ cations/cm²", "family": "thinner and thicker dipole layers between amorphous silica and largely crystalline hafnia", "design": {"dopant": "Sm", "codopant": null, "share": 50, "cations": 4}, "added_cations_1e14_per_cm2": {"Sm": 3.63}, "method": "Learned potentials made this structure. NEP89 quenched the two films, and PET-MAD relaxed them, and then, with every mass set to 25 u, melted the middle of the stack at 5000 K, held it at 3200 K for 4.5 ps, cooled it to 1400 K in 9 ps and then to 100 K, and relaxed it. r²SCAN in our DFT code at 500 eV (PAW, Γ point, dipole correction) then relaxed it for up to 12 steps, towards 0.12 eV/Å. Atoms tagged 0 stayed where the potentials put them, and those tagged 2 moved as one body. The undoped stacks' and crystalline oxides' values were calculated beforehand in our DFT code, with the same PAW files. A threshold shift is the vacuum step of a blank, which is the same stack with a layer of HfO₂, less this stack's. The learned potential is poor for open 4f shells, so it melted Y in place of Sm, and only the DFT relaxation tells the two apart. There Sm is trivalent, with its 4f electrons held in the core, so their levels are left out of the gap. The blank's layer has as many cations as this one. What HSE06 adds to the blank is taken from a blank with eight. No cell was tested for whether bonds still join the silica to the hafnia.", "check_against_measurements": "At this dose the method failed its check. With La, Al and Y, mean shifts from the blank were 0.165 V off, where predicting no shift gives 0.166, though the three came out in the measured order. From the stack with no layer, which wasn't the check's zero, they were 0.05 V off. The measured values were interpolated or scaled from other doses, and the other elements and quantities are unchecked at this one. No measured shift was compared for Sm.", "limits": "There is no silicon channel, gate metal or fixed charge, and the layer was put at the interface by hand. The potentials have no explicit long-range electrostatics. PET-MAD's energies favour large dipoles more than r²SCAN's do, so it probably exaggerates differences between layers. The slab's free faces can set its gap. The melt's height is fixed by an assumed volume for each oxide, which the added thickness mostly repeats.", "note": "This is one small glass. Its step scatters from glass to glass by 0.6 to 1.2 V, depending on the layer, so only the mean of many is a prediction. A state's shares are as our DFT code divides it among the atoms, and another division would give other shares.", "caution": "Some of these results are doubtful; see the notes after them.", "zero_of_the_shifts": "The blank only adds HfO₂ to HfO₂, which should shift nothing, yet its vacuum step lies 0.21 ± 0.05 V from that of the stack with no layer, for an unknown cause. So the zero of these shifts is unsure by about that much, and those from the blank were mostly more negative than the measured ones.", "threshold_shift_of_all_cells_V": {"mean": -0.344, "standard_error": 0.074, "cells": 128, "mean_from_the_stack_with_no_layer": -0.13}, "r2SCAN": {"vacuum_step_hafnia_less_silica_eV": -1.547, "slab_gap_eV": 4.443, "highest_filled_state_shares": {"O": 0.95, "Si": 0.01, "Hf": 0.02, "Sm": 0.02}, "lowest_empty_state_shares": {"O": 0.39, "Si": 0.0, "Hf": 0.6, "Sm": 0.0}, "threshold_shift_V": 0.118, "largest_force_left_eV_per_angstrom": 0.069, "dopants": {"Sm": {"effective_coordination_number": 5.57, "oxygen_bond_angstrom": 2.336, "share_of_its_oxygens_on_Si": 0.59, "share_of_its_oxygens_on_Hf": 0.68}}, "Si_O_Si_bridges": 41, "oxygens_on_one_Si": 14, "O_O_bonds": 0}, "structure_from_the_learned_potentials": {"cell_angstrom": [10.5, 10.5, 28.0], "elements": "O O O O O Si Si O O O O O O O Si O O Si O O O Si Si Si Si O O Si O O O Si O Si O O O O O O O Si O O O Si O Si O O Si Si O O Si O Si O O Si Si O O O Si O Si O O Si O Si O O O O Hf Hf O Hf Hf O O O O O O O O Hf O O Hf Hf O Hf O Hf Hf O O O Hf O Hf Hf O Hf O Hf O O O O Hf O Hf Hf O Hf O Hf O Hf O O O O O O O O O O O O O O O Hf Hf Hf O O O O O O O Sm Sm Sm O Sm", "tags": "0001000011000001111000010111010011111001001001101011111011010011100111102112122122111112222121222111112112221121221212221112111222121122212121121111111111", "positions_angstrom": [[8.595, 2.858, 5.346], [7.49, 2.323, 7.657], [4.572, 2.184, 7.941], [5.275, 7.004, 12.297], [8.938, 7.068, 8.598], [7.246, 3.088, 6.248], [4.482, 1.883, 6.352], [7.182, 4.684, 6.53], [4.734, 2.935, 10.381], [3.608, 0.58, 9.854], [0.291, 10.341, 8.011], [3.583, 8.041, 5.894], [9.866, 8.601, 6.305], [5.073, 6.066, 6.459], [10.054, 2.414, 5.949], [7.918, 3.833, 12.258], [4.584, 4.202, 12.58], [4.787, 1.631, 9.482], [3.346, 4.891, 10.117], [5.875, 2.416, 5.668], [7.478, 7.368, 6.496], [3.532, 6.531, 6.498], [8.811, 2.454, 8.579], [5.501, 8.22, 11.251], [6.568, 6.095, 7.033], [8.825, 3.687, 9.645], [1.864, 9.368, 10.587], [4.945, 2.862, 13.521], [2.935, 6.519, 8.019], [1.123, 5.944, 9.809], [10.207, 0.818, 5.611], [3.209, 9.513, 6.482], [2.479, 2.824, 11.829], [0.458, 9.102, 11.374], [2.143, 7.524, 15.465], [0.197, 10.237, 12.516], [9.032, 1.148, 9.493], [2.65, 5.409, 5.685], [6.499, 6.269, 8.654], [6.119, 0.9, 10.138], [4.184, 0.282, 6.107], [2.167, 3.931, 6.226], [10.27, 4.882, 11.681], [8.343, 9.506, 8.123], [10.048, 2.59, 7.559], [7.647, 6.871, 9.628], [5.208, 1.542, 12.655], [9.527, 10.202, 9.021], [8.028, 5.889, 10.854], [0.786, 3.398, 5.522], [3.622, 3.747, 11.221], [2.764, 3.366, 15.687], [9.784, 9.273, 10.279], [4.256, 8.422, 10.227], [0.908, 6.04, 11.451], [2.064, 4.099, 7.86], [3.201, 9.521, 9.682], [5.595, 9.609, 12.076], [1.741, 9.798, 5.887], [8.816, 4.432, 11.097], [8.673, 8.107, 7.329], [3.147, 9.31, 8.084], [0.354, 7.55, 11.83], [9.768, 9.123, 14.837], [8.391, 8.322, 15.162], [3.262, 2.797, 5.821], [2.335, 5.307, 8.931], [6.904, 8.087, 10.406], [7.701, 0.609, 12.313], [6.195, 0.576, 11.754], [10.071, 1.932, 13.879], [0.245, 10.005, 6.421], [4.045, 2.674, 22.587], [8.036, 4.419, 15.874], [5.188, 6.226, 19.041], [1.603, 2.674, 22.648], [6.499, 9.667, 17.003], [2.753, 4.423, 22.222], [9.253, 7.923, 20.633], [1.36, 9.343, 16.087], [0.164, 6.172, 21.123], [9.294, 9.678, 22.583], [3.206, 3.054, 17.228], [0.03, 6.141, 18.964], [2.144, 10.392, 14.737], [5.193, 9.661, 18.866], [6.182, 3.292, 14.412], [9.293, 2.678, 22.586], [6.852, 2.675, 22.64], [2.752, 0.923, 22.221], [6.533, 0.926, 20.822], [0.078, 4.463, 16.838], [7.999, 4.425, 22.214], [4.299, 4.479, 18.479], [1.603, 9.672, 22.646], [0.166, 2.675, 21.117], [9.255, 0.931, 20.63], [9.92, 2.612, 15.819], [9.502, 0.876, 18.514], [8.404, 2.623, 17.672], [10.46, 2.674, 19.067], [0.012, 0.882, 16.752], [2.752, 7.922, 22.223], [8.024, 6.895, 14.515], [1.357, 6.116, 16.807], [5.414, 6.176, 21.113], [6.528, 4.426, 20.823], [7.999, 7.924, 22.215], [7.985, 10.046, 18.212], [6.786, 2.763, 16.274], [4.005, 0.926, 20.636], [8.042, 7.962, 16.75], [6.852, 6.176, 22.639], [4.045, 9.678, 22.593], [9.301, 7.809, 18.476], [4.004, 7.929, 20.636], [4.08, 7.925, 18.419], [8.002, 0.926, 22.213], [1.281, 0.924, 20.832], [0.168, 9.673, 21.116], [8.064, 5.999, 18.251], [9.333, 4.421, 18.482], [2.859, 6.145, 18.076], [5.415, 2.675, 21.114], [5.523, 5.971, 14.885], [0.158, 7.748, 17.007], [8.159, 1.553, 15.342], [1.279, 4.426, 20.836], [1.605, 6.173, 22.654], [4.048, 6.176, 22.59], [10.412, 9.597, 19.008], [6.853, 9.676, 22.641], [5.427, 7.91, 16.939], [2.768, 9.411, 17.617], [9.25, 4.431, 20.631], [4.001, 4.429, 20.633], [9.294, 6.174, 22.595], [5.655, 1.004, 16.789], [1.281, 7.919, 20.834], [8.896, 0.34, 13.805], [5.414, 9.676, 21.118], [6.89, 6.028, 16.371], [7.307, 9.555, 14.984], [6.53, 7.926, 20.824], [5.072, 2.709, 19.057], [5.76, 4.414, 17.114], [2.662, 4.976, 15.502], [1.373, 2.715, 15.259], [3.69, 2.61, 14.542], [3.948, 0.98, 18.306], [3.542, 6.447, 13.949], [1.645, 1.443, 13.309], [2.169, 5.828, 12.424], [6.799, 5.486, 13.129]]}, "structure_after_r2SCAN": {"cell_angstrom": [10.5, 10.5, 28.0], "elements": "O O O O O Si Si O O O O O O O Si O O Si O O O Si Si Si Si O O Si O O O Si O Si O O O O O O O Si O O O Si O Si O O Si Si O O Si O Si O O Si Si O O O Si O Si O O Si O Si O O O O Hf Hf O Hf Hf O O O O O O O O Hf O O Hf Hf O Hf O Hf Hf O O O Hf O Hf Hf O Hf O Hf O O O O Hf O Hf Hf O Hf O Hf O Hf O O O O O O O O O O O O O O O Hf Hf Hf O O O O O O O Sm Sm Sm O Sm", "tags": "0001000011000001111000010111010011111001001001101011111011010011100111102112122122111112222121222111112112221121221212221112111222121122212121121111111111", "positions_angstrom": [[8.595, 2.858, 5.346], [7.49, 2.323, 7.657], [4.572, 2.184, 7.941], [5.369, 6.993, 12.185], [8.938, 7.068, 8.598], [7.246, 3.088, 6.248], [4.482, 1.883, 6.352], [7.182, 4.684, 6.53], [4.852, 2.965, 10.314], [3.641, 0.585, 9.879], [0.291, 10.341, 8.011], [3.583, 8.041, 5.894], [9.866, 8.601, 6.305], [5.073, 6.066, 6.459], [10.054, 2.414, 5.949], [7.987, 3.676, 12.112], [4.696, 4.2, 12.504], [4.827, 1.626, 9.461], [3.439, 4.944, 10.05], [5.875, 2.416, 5.668], [7.478, 7.368, 6.496], [3.532, 6.531, 6.498], [8.811, 2.454, 8.579], [5.584, 8.23, 11.184], [6.568, 6.095, 7.033], [8.895, 3.733, 9.553], [1.944, 9.296, 10.593], [5.087, 2.856, 13.42], [2.935, 6.519, 8.019], [1.11, 5.896, 9.798], [10.207, 0.818, 5.611], [3.209, 9.513, 6.482], [2.57, 2.876, 11.68], [0.508, 9.029, 11.313], [2.303, 7.506, 15.379], [0.25, 10.171, 12.434], [9.038, 1.15, 9.502], [2.65, 5.409, 5.685], [6.499, 6.269, 8.654], [6.164, 0.864, 10.057], [4.184, 0.282, 6.107], [2.167, 3.931, 6.226], [10.3, 4.844, 11.691], [8.343, 9.506, 8.123], [10.048, 2.59, 7.559], [7.674, 6.842, 9.614], [5.315, 1.535, 12.552], [9.527, 10.202, 9.021], [8.092, 5.845, 10.814], [0.786, 3.398, 5.522], [3.736, 3.794, 11.135], [2.892, 3.346, 15.53], [9.836, 9.23, 10.231], [4.356, 8.438, 10.15], [0.936, 5.993, 11.438], [2.064, 4.099, 7.86], [3.259, 9.519, 9.668], [5.65, 9.606, 12.027], [1.741, 9.798, 5.887], [8.89, 4.38, 11.03], [8.673, 8.107, 7.329], [3.147, 9.31, 8.084], [0.364, 7.497, 11.802], [9.956, 9.11, 14.731], [8.592, 8.281, 15.024], [3.262, 2.797, 5.821], [2.335, 5.307, 8.931], [7.005, 8.096, 10.383], [7.8, 0.55, 12.188], [6.286, 0.55, 11.669], [10.186, 1.922, 13.68], [0.245, 10.005, 6.421], [4.329, 2.622, 22.348], [8.258, 4.346, 15.696], [5.461, 6.181, 18.798], [1.887, 2.621, 22.409], [6.682, 9.631, 16.819], [3.037, 4.37, 21.983], [9.537, 7.87, 20.394], [1.498, 9.319, 15.966], [0.448, 6.12, 20.884], [9.578, 9.625, 22.345], [3.366, 3.059, 17.063], [0.304, 6.085, 18.726], [2.366, 10.291, 14.612], [5.439, 9.595, 18.649], [6.33, 3.265, 14.306], [9.577, 2.624, 22.347], [7.136, 2.622, 22.402], [3.036, 0.87, 21.982], [6.817, 0.873, 20.584], [0.276, 4.424, 16.627], [8.283, 4.372, 21.976], [4.528, 4.444, 18.274], [1.887, 9.618, 22.407], [0.45, 2.622, 20.878], [9.539, 0.878, 20.391], [10.056, 2.632, 15.577], [9.72, 0.836, 18.279], [8.593, 2.586, 17.527], [10.728, 2.628, 18.831], [0.193, 0.845, 16.516], [3.036, 7.869, 21.984], [8.263, 6.837, 14.405], [1.537, 6.074, 16.69], [5.698, 6.122, 20.874], [6.812, 4.373, 20.585], [8.283, 7.871, 21.976], [8.18, 10.05, 18.009], [6.951, 2.692, 16.157], [4.289, 0.873, 20.397], [8.2, 7.948, 16.606], [7.136, 6.123, 22.4], [4.33, 9.625, 22.354], [9.506, 7.763, 18.274], [4.288, 7.876, 20.398], [4.295, 7.866, 18.199], [8.286, 0.873, 21.974], [1.565, 0.871, 20.593], [0.452, 9.62, 20.878], [8.315, 5.955, 18.086], [9.562, 4.352, 18.265], [3.093, 6.1, 17.905], [5.699, 2.622, 20.876], [5.705, 5.943, 14.813], [0.296, 7.687, 16.794], [8.315, 1.501, 15.203], [1.563, 4.373, 20.597], [1.889, 6.12, 22.415], [4.332, 6.122, 22.351], [10.657, 9.556, 18.758], [7.137, 9.623, 22.402], [5.607, 7.888, 16.707], [2.946, 9.328, 17.474], [9.534, 4.378, 20.392], [4.285, 4.376, 20.394], [9.578, 6.121, 22.356], [5.825, 0.95, 16.557], [1.565, 7.866, 20.596], [9.024, 0.302, 13.662], [5.698, 9.623, 20.879], [7.111, 5.982, 16.232], [7.495, 9.488, 14.782], [6.814, 7.873, 20.586], [5.346, 2.672, 18.818], [5.994, 4.372, 16.937], [2.79, 4.945, 15.353], [1.524, 2.663, 15.088], [3.841, 2.579, 14.427], [4.059, 0.928, 18.079], [3.692, 6.508, 13.843], [1.815, 1.36, 13.117], [2.232, 5.792, 12.341], [6.957, 5.442, 13.018]]}, "notes_on_the_results": {"known_limit": "Where our DFT code holds a lanthanide's 4f shell in the core, it uses pslibrary's PAW files with an added f projector. That projector was set by agreement with VASP, so a repeat in VASP isn't wholly independent. "}, "run_times": ["melt and quench of 2 cells with the learned potential PET-MAD, 64 runs (154 atoms): 2,962 to 6,970 s each on 4 vCPUs (AMD EPYC).", "r²SCAN relaxation in our DFT code, 128 runs (154 atoms): 125 to 928 s each on 16 vCPUs (AMD EPYC, Intel Xeon).", "HSE06 single point in our DFT code, 4 runs (154 atoms): 391 to 704 s each on 16 vCPUs (AMD EPYC, Intel Xeon)."]}